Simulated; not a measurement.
{"series": "The resistance that guests add to the Σ7 (321)[-111] symmetric tilt boundary of W (bcc)", "what_changes": "the guest", "about": "These values are gathered from the members' own records, and the series may have further members that aren't given here. A pair of members is compared in the methods that have both. The methods disagree on it if two put it in opposite orders, each by more than any stated margin, and it's otherwise too close to tell if one is within that margin. Signs are counted likewise. A percentage is null where the mean size is within the margin. Agreement between methods doesn't show that they're right.", "quantities": [{"quantity": "the added specific resistance at 1.06 guests per nm², in fΩ m²", "methods_and_checks": [{"for": ["B", "C", "H", "N", "Ni", "O", "P", "Si"], "about": "Landauer transmission from plane-wave DFT, in r²SCAN, PBEsol, LAK (the meta-GGA of Lebeda, Aschebrock and Kümmel) and PBEsol+SOC (with spin–orbit coupling), across one flat, ordered boundary that r²SCAN relaxed from potentials' proposals. The resistance leaves out the perfect crystals' ballistic one. We found no usable measurement of what a known amount of an impurity adds to a boundary's resistance. On elemental metals' clean boundaries this method missed its lab check, as in earlier studies, since real polycrystals resisted up to several times as much. The guests are an ordered array, relaxed from the lowest site that a dilute search found."}, {"for": ["Co"], "about": "The resistance leaves out the perfect crystals' ballistic one. We found no usable measurement of what a known amount of an impurity adds to a boundary's resistance. On elemental metals' clean boundaries this method missed its lab check, as in earlier studies, since real polycrystals resisted up to several times as much. The guests are an ordered array, relaxed from the lowest site that a dilute search found."}], "members": [{"member": "B", "note": "The clean boundary has 1.17 fΩ m² in r²SCAN. In r²SCAN and PBEsol and LAK and PBEsol+SOC this cell or the clean one lacks the second, refined self-consistent run, so their difference is less sure. In the transmission's longer slab r²SCAN leaves a force of 0.11 eV/Å on a relaxed atom.", "r²SCAN": 0.0, "PBEsol": 0.0, "LAK": -0.01, "PBEsol+SOC": 0.02}, {"member": "C", "note": "The clean boundary has 1.17 fΩ m² in r²SCAN. In r²SCAN and PBEsol and LAK and PBEsol+SOC this cell or the clean one lacks the second, refined self-consistent run, so their difference is less sure. In the transmission's longer slab r²SCAN leaves a force of 0.11 eV/Å on a relaxed atom.", "r²SCAN": 0.0, "PBEsol": 0.0, "LAK": -0.01, "PBEsol+SOC": 0.02}, {"member": "Co", "r²SCAN": 0.06, "PBEsol": 0.05, "LDA": 0.05}, {"member": "H", "note": "The clean boundary has 1.17 fΩ m² in r²SCAN. In r²SCAN and PBEsol and LAK and PBEsol+SOC this cell or the clean one lacks the second, refined self-consistent run, so their difference is less sure.", "r²SCAN": -0.01, "PBEsol": -0.02, "LAK": -0.04, "PBEsol+SOC": -0.01}, {"member": "N", "note": "The clean boundary has 1.17 fΩ m² in r²SCAN. In r²SCAN and PBEsol and LAK and PBEsol+SOC this cell or the clean one lacks the second, refined self-consistent run, so their difference is less sure.", "r²SCAN": 0.07, "PBEsol": 0.05, "LAK": 0.09, "PBEsol+SOC": 0.09}, {"member": "Ni", "note": "The clean boundary has 1.17 fΩ m² in r²SCAN. In r²SCAN and PBEsol and LAK and PBEsol+SOC this cell or the clean one lacks the second, refined self-consistent run, so their difference is less sure. In the transmission's longer slab r²SCAN leaves a force of 0.10 eV/Å on a relaxed atom.", "r²SCAN": 0.13, "PBEsol": 0.1, "LAK": 0.2, "PBEsol+SOC": 0.11}, {"member": "O", "note": "The clean boundary has 1.17 fΩ m² in r²SCAN. In r²SCAN and PBEsol and LAK and PBEsol+SOC this cell or the clean one lacks the second, refined self-consistent run, so their difference is less sure.", "r²SCAN": 0.1, "PBEsol": 0.07, "LAK": 0.14, "PBEsol+SOC": 0.13}, {"member": "P", "note": "The clean boundary has 1.17 fΩ m² in r²SCAN. In r²SCAN and PBEsol and LAK and PBEsol+SOC this cell or the clean one lacks the second, refined self-consistent run, so their difference is less sure. In the transmission's longer slab r²SCAN leaves a force of 0.11 eV/Å on a relaxed atom.", "r²SCAN": 0.12, "PBEsol": 0.09, "LAK": 0.15, "PBEsol+SOC": 0.12}, {"member": "Si", "note": "The clean boundary has 1.17 fΩ m² in r²SCAN. In r²SCAN and PBEsol and LAK and PBEsol+SOC this cell or the clean one lacks the second, refined self-consistent run, so their difference is less sure. In the transmission's longer slab r²SCAN leaves a force of 0.10 eV/Å on a relaxed atom.", "r²SCAN": 0.19, "PBEsol": 0.16, "LAK": 0.24, "PBEsol+SOC": 0.16}], "agreement": {"margin": 0.035, "PBEsol against r²SCAN": {"on_each_member's_sign": {"agree": 6, "disagree": 0, "too_close_to_tell": 3}, "on_each_pair's_order": {"agree": 27, "disagree": 0, "too_close_to_tell": 9}, "mean_difference": -0.0178, "mean_absolute_difference_as_percent_of_the_mean_size": 23.5, "mean_absolute_difference_in_changes_between_members_as_percent_of_their_mean_size": 18.4}, "LAK against r²SCAN": {"on_each_member's_sign": {"agree": 5, "disagree": 0, "too_close_to_tell": 3}, "on_each_pair's_order": {"agree": 21, "disagree": 0, "too_close_to_tell": 7}, "mean_difference": 0.02, "mean_absolute_difference_as_percent_of_the_mean_size": 41.9, "mean_absolute_difference_in_changes_between_members_as_percent_of_their_mean_size": 47.5}, "PBEsol+SOC against r²SCAN": {"on_each_member's_sign": {"agree": 5, "disagree": 0, "too_close_to_tell": 3}, "on_each_pair's_order": {"agree": 18, "disagree": 0, "too_close_to_tell": 10}, "mean_difference": 0.005, "mean_absolute_difference_as_percent_of_the_mean_size": 22.6, "mean_absolute_difference_in_changes_between_members_as_percent_of_their_mean_size": 28.7}}}, {"quantity": "the added specific resistance at 2.66 guests per nm², in fΩ m²", "methods_and_checks": [{"for": ["B", "C", "H", "N", "Ni", "O", "P", "Si"], "about": "Landauer transmission from plane-wave DFT, in r²SCAN, PBEsol, LAK (the meta-GGA of Lebeda, Aschebrock and Kümmel) and PBEsol+SOC (with spin–orbit coupling), across one flat, ordered boundary that r²SCAN relaxed from potentials' proposals. The resistance leaves out the perfect crystals' ballistic one. We found no usable measurement of what a known amount of an impurity adds to a boundary's resistance. On elemental metals' clean boundaries this method missed its lab check, as in earlier studies, since real polycrystals resisted up to several times as much. The guests are an ordered array, relaxed from the lowest site that a dilute search found."}, {"for": ["Co"], "about": "The resistance leaves out the perfect crystals' ballistic one. We found no usable measurement of what a known amount of an impurity adds to a boundary's resistance. On elemental metals' clean boundaries this method missed its lab check, as in earlier studies, since real polycrystals resisted up to several times as much. The guests are an ordered array, relaxed from the lowest site that a dilute search found."}], "members": [{"member": "B", "note": "The clean boundary has 1.17 fΩ m² in r²SCAN. From its start at the searched site the grains slid by 0.4 Å, and neighbours' distances changed by up to 0.2 Å. So the boundary has changed its form, and the added resistance includes that. In r²SCAN and PBEsol and LAK and PBEsol+SOC this cell or the clean one lacks the second, refined self-consistent run, so their difference is less sure. In the transmission's longer slab r²SCAN leaves a force of 0.10 eV/Å on a relaxed atom.", "r²SCAN": 0.17, "PBEsol": 0.13, "LAK": 0.23, "PBEsol+SOC": 0.19}, {"member": "C", "note": "The clean boundary has 1.17 fΩ m² in r²SCAN. In r²SCAN and PBEsol and LAK and PBEsol+SOC this cell or the clean one lacks the second, refined self-consistent run, so their difference is less sure. In the transmission's longer slab r²SCAN leaves a force of 0.10 eV/Å on a relaxed atom.", "r²SCAN": 0.23, "PBEsol": 0.18, "LAK": 0.25, "PBEsol+SOC": 0.25}, {"member": "Co", "r²SCAN": 0.06, "PBEsol": 0.24, "LDA": 0.22}, {"member": "H", "note": "The clean boundary has 1.17 fΩ m² in r²SCAN. In r²SCAN and PBEsol and LAK and PBEsol+SOC this cell or the clean one lacks the second, refined self-consistent run, so their difference is less sure. In the transmission's longer slab r²SCAN leaves a force of 0.11 eV/Å on a relaxed atom.", "r²SCAN": -0.01, "PBEsol": -0.02, "LAK": -0.05, "PBEsol+SOC": 0.0}, {"member": "N", "note": "The clean boundary has 1.17 fΩ m² in r²SCAN. In r²SCAN and PBEsol and LAK and PBEsol+SOC this cell or the clean one lacks the second, refined self-consistent run, so their difference is less sure. In the transmission's longer slab r²SCAN leaves a force of 0.11 eV/Å on a relaxed atom.", "r²SCAN": 0.25, "PBEsol": 0.21, "LAK": 0.25, "PBEsol+SOC": 0.26}, {"member": "Ni", "note": "The clean boundary has 1.17 fΩ m² in r²SCAN. From its start at the searched site the grains slid by 0.4 Å, and neighbours' distances changed by up to 0.3 Å. So the boundary has changed its form, and the added resistance includes that. In r²SCAN and PBEsol and LAK and PBEsol+SOC this cell or the clean one lacks the second, refined self-consistent run, so their difference is less sure. In the transmission's longer slab r²SCAN leaves a force of 0.10 eV/Å on a relaxed atom.", "r²SCAN": 0.24, "PBEsol": 0.22, "LAK": 0.31, "PBEsol+SOC": 0.27}, {"member": "O", "note": "The clean boundary has 1.17 fΩ m² in r²SCAN. In r²SCAN and PBEsol and LAK and PBEsol+SOC this cell or the clean one lacks the second, refined self-consistent run, so their difference is less sure. In the transmission's longer slab r²SCAN leaves a force of 0.11 eV/Å on a relaxed atom.", "r²SCAN": 0.45, "PBEsol": 0.37, "LAK": 0.6, "PBEsol+SOC": 0.45}, {"member": "P", "note": "The clean boundary has 1.17 fΩ m² in r²SCAN. In r²SCAN and PBEsol and LAK and PBEsol+SOC this cell or the clean one lacks the second, refined self-consistent run, so their difference is less sure. In the transmission's longer slab r²SCAN leaves a force of 0.10 eV/Å on a relaxed atom.", "r²SCAN": 0.58, "PBEsol": 0.46, "LAK": 0.81, "PBEsol+SOC": 0.53}, {"member": "Si", "note": "The clean boundary has 1.17 fΩ m² in r²SCAN. In r²SCAN and PBEsol and LAK and PBEsol+SOC this cell or the clean one lacks the second, refined self-consistent run, so their difference is less sure.", "r²SCAN": 0.5, "PBEsol": 0.43, "LAK": 0.55, "PBEsol+SOC": 0.44}], "agreement": {"margin": 0.035, "PBEsol against r²SCAN": {"on_each_member's_sign": {"agree": 8, "disagree": 0, "too_close_to_tell": 1}, "on_each_pair's_order": {"agree": 28, "disagree": 2, "too_close_to_tell": 6}, "mean_difference": -0.0278, "mean_absolute_difference_as_percent_of_the_mean_size": 24.5, "mean_absolute_difference_in_changes_between_members_as_percent_of_their_mean_size": 35.7}, "LAK against r²SCAN": {"on_each_member's_sign": {"agree": 7, "disagree": 0, "too_close_to_tell": 1}, "on_each_pair's_order": {"agree": 22, "disagree": 1, "too_close_to_tell": 5}, "mean_difference": 0.0675, "mean_absolute_difference_as_percent_of_the_mean_size": 25.5, "mean_absolute_difference_in_changes_between_members_as_percent_of_their_mean_size": 43.4}, "PBEsol+SOC against r²SCAN": {"on_each_member's_sign": {"agree": 7, "disagree": 0, "too_close_to_tell": 1}, "on_each_pair's_order": {"agree": 24, "disagree": 0, "too_close_to_tell": 4}, "mean_difference": -0.0025, "mean_absolute_difference_as_percent_of_the_mean_size": 8.2, "mean_absolute_difference_in_changes_between_members_as_percent_of_their_mean_size": 16.1}}}, {"quantity": "the added specific resistance at 5.32 guests per nm², in fΩ m²", "methods_and_checks": [{"for": ["B", "C", "H", "N", "Ni", "O", "P", "Si"], "about": "Landauer transmission from plane-wave DFT, in r²SCAN, PBEsol, LAK (the meta-GGA of Lebeda, Aschebrock and Kümmel) and PBEsol+SOC (with spin–orbit coupling), across one flat, ordered boundary that r²SCAN relaxed from potentials' proposals. The resistance leaves out the perfect crystals' ballistic one. We found no usable measurement of what a known amount of an impurity adds to a boundary's resistance. On elemental metals' clean boundaries this method missed its lab check, as in earlier studies, since real polycrystals resisted up to several times as much. The guests are an ordered array, relaxed from the lowest site that a dilute search found."}, {"for": ["Co"], "about": "The resistance leaves out the perfect crystals' ballistic one. We found no usable measurement of what a known amount of an impurity adds to a boundary's resistance. On elemental metals' clean boundaries this method missed its lab check, as in earlier studies, since real polycrystals resisted up to several times as much. The guests are an ordered array, relaxed from the lowest site that a dilute search found."}], "members": [{"member": "B", "note": "The clean boundary has 1.17 fΩ m² in r²SCAN. From its start at the searched site the grains slid by 0.4 Å, and neighbours' distances changed by up to 0.2 Å. So the boundary has changed its form, and the added resistance includes that. In r²SCAN and PBEsol and LAK and PBEsol+SOC this cell or the clean one lacks the second, refined self-consistent run, so their difference is less sure. In the transmission's longer slab r²SCAN leaves a force of 0.10 eV/Å on a relaxed atom.", "r²SCAN": 0.39, "PBEsol": 0.3, "LAK": 0.48, "PBEsol+SOC": 0.43}, {"member": "C", "note": "The clean boundary has 1.17 fΩ m² in r²SCAN. From its start at the searched site the grains slid by 0.6 Å, and neighbours' distances changed by up to 0.3 Å. So the boundary has changed its form, and the added resistance includes that. In r²SCAN and PBEsol and LAK and PBEsol+SOC this cell or the clean one lacks the second, refined self-consistent run, so their difference is less sure.", "r²SCAN": 0.57, "PBEsol": 0.44, "LAK": 0.79, "PBEsol+SOC": 0.57}, {"member": "Co", "r²SCAN": 0.35, "PBEsol": 0.38, "LDA": 0.35}, {"member": "H", "note": "The clean boundary has 1.17 fΩ m² in r²SCAN. In r²SCAN and PBEsol and LAK and PBEsol+SOC this cell or the clean one lacks the second, refined self-consistent run, so their difference is less sure. In the transmission's longer slab r²SCAN leaves a force of 0.11 eV/Å on a relaxed atom.", "r²SCAN": 0.0, "PBEsol": -0.01, "LAK": -0.04, "PBEsol+SOC": 0.01}, {"member": "N", "note": "The clean boundary has 1.17 fΩ m² in r²SCAN. In r²SCAN and PBEsol and LAK and PBEsol+SOC this cell or the clean one lacks the second, refined self-consistent run, so their difference is less sure. In the transmission's longer slab r²SCAN leaves a force of 0.10 eV/Å on a relaxed atom.", "r²SCAN": 0.43, "PBEsol": 0.4, "LAK": 0.38, "PBEsol+SOC": 0.48}, {"member": "Ni", "note": "The clean boundary has 1.17 fΩ m² in r²SCAN. From its start at the searched site the grains slid by 0.7 Å, and neighbours' distances changed by up to 0.6 Å. So the boundary has changed its form, and the added resistance includes that. In r²SCAN and PBEsol and LAK and PBEsol+SOC this cell or the clean one lacks the second, refined self-consistent run, so their difference is less sure.", "r²SCAN": 0.4, "PBEsol": 0.29, "LAK": 0.64, "PBEsol+SOC": 0.32}, {"member": "O", "note": "The clean boundary has 1.17 fΩ m² in r²SCAN. From its start at the searched site the grains slid by 0.4 Å, and neighbours' distances changed by up to 0.2 Å. So the boundary has changed its form, and the added resistance includes that. In r²SCAN and PBEsol and LAK and PBEsol+SOC this cell or the clean one lacks the second, refined self-consistent run, so their difference is less sure. In the transmission's longer slab r²SCAN leaves a force of 0.10 eV/Å on a relaxed atom.", "r²SCAN": 0.67, "PBEsol": 0.6, "LAK": 0.77, "PBEsol+SOC": 0.61}, {"member": "P", "note": "The clean boundary has 1.17 fΩ m² in r²SCAN. In r²SCAN and PBEsol and LAK and PBEsol+SOC this cell or the clean one lacks the second, refined self-consistent run, so their difference is less sure. In the transmission's longer slab r²SCAN leaves a force of 0.11 eV/Å on a relaxed atom.", "r²SCAN": 0.71, "PBEsol": 0.61, "LAK": 0.81, "PBEsol+SOC": 0.74}, {"member": "Si", "note": "The clean boundary has 1.17 fΩ m² in r²SCAN. From its start at the searched site the grains slid by 0.7 Å, and neighbours' distances changed by up to 0.6 Å. So the boundary has changed its form, and the added resistance includes that. In r²SCAN and PBEsol and LAK and PBEsol+SOC this cell or the clean one lacks the second, refined self-consistent run, so their difference is less sure.", "r²SCAN": 0.45, "PBEsol": 0.42, "LAK": 0.38, "PBEsol+SOC": 0.48}], "agreement": {"margin": 0.035, "PBEsol against r²SCAN": {"on_each_member's_sign": {"agree": 8, "disagree": 0, "too_close_to_tell": 1}, "on_each_pair's_order": {"agree": 28, "disagree": 2, "too_close_to_tell": 6}, "mean_difference": -0.06, "mean_absolute_difference_as_percent_of_the_mean_size": 15.1, "mean_absolute_difference_in_changes_between_members_as_percent_of_their_mean_size": 27.1}, "LAK against r²SCAN": {"on_each_member's_sign": {"agree": 7, "disagree": 0, "too_close_to_tell": 1}, "on_each_pair's_order": {"agree": 20, "disagree": 3, "too_close_to_tell": 5}, "mean_difference": 0.0738, "mean_absolute_difference_as_percent_of_the_mean_size": 25.1, "mean_absolute_difference_in_changes_between_members_as_percent_of_their_mean_size": 57.2}, "PBEsol+SOC against r²SCAN": {"on_each_member's_sign": {"agree": 7, "disagree": 0, "too_close_to_tell": 1}, "on_each_pair's_order": {"agree": 25, "disagree": 0, "too_close_to_tell": 3}, "mean_difference": 0.0025, "mean_absolute_difference_as_percent_of_the_mean_size": 8.3, "mean_absolute_difference_in_changes_between_members_as_percent_of_their_mean_size": 22.0}}}]}